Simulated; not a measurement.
{"formula": "Zr2V2C3", "space_group": "C2/m", "property": "optical response and colour of a metal", "method": {"name": "r²SCAN", "program": "dft", "known_error": "In our tests on 21 metals, its reflectance near 633 nm missed the measured one by 4 percentage points in the median, but by 19 to 28 in copper, TiN and AuAl₂, and in an earlier test by 38 in VN."}, "notes": ["The spectrum is that of independent particles, without local fields or spin–orbit coupling. The free electrons' damping isn't calculated, but taken as 0.1 eV. The transitions between bands are smeared by 0.1 eV, and their lifetimes, which would smooth peaks and dips, are left out.", "A reflectance is a flat surface's at normal incidence, and the colour is that of its mirror reflection in daylight. They and ε are means over polarisations. The film is free-standing and has that mean ε, and the sunlight is AM1.5G. The sphere is far smaller than the wavelength, and a value for a range is a mean over photon energy.", "The lowest plasmon is taken as the first energy at which ε₁ rises through zero with an ε₂ under 2, or under 5 if that zero is sharp. The strongest peak of energy loss can lie far higher. Over 8 eV ε₁ often grazes zero, so the plasmon can be many eV wide, and another zero could have counted. Its energy hasn't been tested against measurement."], "structure": {"cell": {"a": 10.892, "b": 3.213, "c": 5.299, "beta": 110.07}, "sites": [["Zr", "4i", 0.3818, 0, 0.6889], ["V", "4i", 0.1468, 0, 0.8562], ["C", "2a", 0, 0, 0], ["C", "4i", 0.2669, 0, 0.2441]], "relaxed_in": "r²SCAN", "starting_structure": "a calculated one from the Open Quantum Materials Database"}, "values": {"unscreened_plasma_energy_of_free_electrons_eV": 3.1, "least_unscreened_plasma_energy_over_polarisations_eV": 3.02, "polarisation_of_plasmon_and_onset": "none, as they are those of the mean ε", "lowest_plasmon_eV": 17.93, "interband_onset_eV": null, "reflectance_percent": {"450 nm": 45, "550 nm": 50, "633 nm": 49, "650 nm": 49}, "permittivity_at_633_nm": {"ε1": 3.0, "ε2": 19}, "interband_ε2": {"0.5 eV": 50, "0.75 eV": 40, "1 eV": 29, "1.25 eV": 24, "1.5 eV": 22, "2 eV": 18, "3 eV": 11, "5 eV": 11}, "colour_CIELAB": {"L*": 76, "a*": -1, "b*": 5, "C*": 5}, "sunlight_absorbed_by_an_opaque_piece_percent": 47, "daylight_through_a_10_nm_film_percent": 27, "width_of_hyperbolic_range_eV": 0.0, "absorption_of_a_small_sphere_in_water_um2_per_um3": {"400 to 700 nm": 16, "700 to 1350 nm": 5.7}, "mean_interband_ε2_from_800_to_2500_nm": 32}, "ground_state": {"method": "r²SCAN", "program": "dft", "energy_above_hull_meV_per_atom": 82, "magnetic_order": "none"}, "notes_on_the_results": {"notes": ["The free electrons' plasma energy is 3.10 eV (3.2 at 33° from c, 3.1 at 13° from a and 3.0 along b). The mean ε₁ first rises through zero at 1.04 eV, but with an ε₂ of 28 that is too damped to count as a plasmon. The lowest zero that is sharp, or has little loss, is the plasmon at 17.93 eV.", "Up to 8 eV, the mean ε₂ of the transitions between bands has a local peak of 12 at 4.8 eV. It is already over 1 at 0.3 eV, the lowest energy that is looked at, so no onset is given. A clear window, in which it stays under 1 just above the plasmon, is looked for only where the plasmon lies under 5 eV.", "At 633 nm, by axis, ε is −0.71 + 25i perpendicular to the bc plane, 2.8 + 15i along c and 7.1 + 15i along b. Depending on the polarisation, the reflectance runs from 44 to 58%, a contrast of 14 points.", "The absorption of a small sphere of it in water has no strong, clear peak between 0.5 and 5 eV, but rises to 40 μm² per μm³ by 5 eV. The sphere's plasmon needs ε₁ near −3.5 and a small ε₂.", "From 5.24 eV to 6.32 eV, ε₁ is negative for one polarisation and positive for another, and that is the widest of several such stretches. But to count as hyperbolic it has to be larger in size than ε₂ in both, and no such range is 0.05 eV wide. Within that stretch it comes nearest at 5.56 eV, where ε is −1.1 + 10i at 33° from a and 1.8 + 13i at 13° from c.", "The remaining notes are on the crystal's structure and ground state.", "Another structure of this formula, one from Alexandria in space group C2/m too but with its atoms arranged differently, lies 78 meV per atom below the crystal."]}, "run_times": {"this_property": ["r²SCAN single point with independent-particle optics (7 atoms, 784 k-points, 81 bands, k·p interpolation between the k-points): 92 s on 4 vCPUs (AMD EPYC)."]}}